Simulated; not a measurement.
{"formula": "Mn4GaC2P", "space_group": "P-6m2", "property": "altermagnetism and spin splitting", "method": {"name": "r²SCAN", "program": "dft", "known_error": "Its classing of a given order agreed with a second analysis for all 137 antiferromagnets in our tests, so it is as sure as the calculated order and structure."}, "notes": ["The remaining notes are on the crystal's structure and ground state.", "r²SCAN can give a metal moments that are too large, or that the real one lacks, and can choose the wrong order."], "structure": {"cell": {"a": 2.98, "c": 11.449}, "sites": [["Mn", "2g", 0, 0, 0.3598], ["Mn", "2h", "1/3", "2/3", 0.1791], ["Ga", "1a", 0, 0, 0], ["C", "2i", "2/3", "1/3", 0.2585], ["P", "1d", "1/3", "2/3", 0.5]], "relaxed_in": "r²SCAN", "starting_structure": "a calculated one from the Open Quantum Materials Database"}, "values": {"is_altermagnet": false, "largest_spin_moment_within_a_sphere_μB": 2.28, "best_other_order_less_best_altermagnet_meV_per_magnetic_atom": -4.7}, "ground_state": {"method": "r²SCAN", "program": "dft", "energy_above_hull_meV_per_atom": 111, "magnetic_order": "antiferromagnetic"}, "notes_on_the_results": {"notes": ["In the calculated order, spins are opposed in all of the Mn1–Mn2 pairs at 2.69 Å and in none of the Mn1–Mn1 pairs at 2.98 Å. An element's sites are numbered as they come in the structure. The real crystal's pattern can be another.", "It isn't an altermagnet, since a translation takes one spin's atoms to the other's, which makes the two spins' bands the same at every k-point. Of the orders that were searched, the best altermagnet lies 4.7 meV per Mn higher. That compares the best order of each sort on the structure and k-points of the search's rougher runs, and so leaves out what each gains by relaxing."]}}